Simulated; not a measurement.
{"series": "Capture at the levels of Sc_Hf–Ta_Hf in monoclinic HfO₂", "what_changes": "the charge", "about": "These values are gathered from the members' own records, and the series may have further members that aren't given here. A pair of members is compared in the methods that have both. The methods disagree on it if two put it in opposite orders, each by more than any stated margin, and it's otherwise too close to tell if one is within that margin. Signs are counted likewise. A percentage is null where the mean size is within the margin. Agreement between methods doesn't show that they're right.", "quantities": [{"quantity": "the level above the valence band, in eV", "methods_and_checks": ["DFT, in supercells of 120 to 224 sites, with the screened hybrid HSE06, r²SCAN with 1/ε∞ of exact exchange (DD-r²SCAN), the middle-range hybrid HISS and plain r²SCAN. Each has its own band edges and its own curves, along the line between the two charges' minima. A small v is a vacancy. HSE06's levels passed their lab check, missing 55 measured ones, mostly in Si, Ge and GaN, by 0.13 eV on average (10% of the gap), while HISS's and r²SCAN's failed it. HSE06's differences within a host missed by 0.14 eV, nearly their own mean size, its only three in oxides were about 0.4 eV too shallow, and no gate oxide or silicon nitride was checked."], "members": [{"member": "(+1/0)", "note": "Its own record has further notes.", "HSE06": 0.43, "DD-r²SCAN": 0.92, "HISS": 0.96}, {"member": "(0/-1)", "HSE06": 4.81, "DD-r²SCAN": 5.21, "HISS": 5.33, "r²SCAN": 4.08}, {"member": "(-1/-2)", "note": "Its own record has further notes.", "HSE06": 5.41, "DD-r²SCAN": 5.82, "HISS": 6.08, "r²SCAN": 4.55}], "agreement": {"margin": 0.03, "all methods": {"on_each_member's_sign": {"agree": 3, "disagree": 0}, "on_each_pair's_order": {"agree": 3, "disagree": 0}}, "DD-r²SCAN against HSE06": {"on_each_member's_sign": {"agree": 3, "disagree": 0}, "on_each_pair's_order": {"agree": 3, "disagree": 0}, "mean_difference": 0.433, "mean_absolute_difference_as_percent_of_the_mean_size": 12.2, "mean_absolute_difference_in_changes_between_members_as_percent_of_their_mean_size": 1.8}, "HISS against HSE06": {"on_each_member's_sign": {"agree": 3, "disagree": 0}, "on_each_pair's_order": {"agree": 3, "disagree": 0}, "mean_difference": 0.573, "mean_absolute_difference_as_percent_of_the_mean_size": 16.2, "mean_absolute_difference_in_changes_between_members_as_percent_of_their_mean_size": 3.0}, "r²SCAN against HSE06": {"on_each_member's_sign": {"disagree": 0}, "on_each_pair's_order": {"disagree": 0}, "mean_difference": -0.795, "mean_absolute_difference_as_percent_of_the_mean_size": 15.6, "mean_absolute_difference_in_changes_between_members_as_percent_of_their_mean_size": 21.7}}}, {"quantity": "the mean of the two charges' relaxation energies, in eV", "methods_and_checks": ["DFT, in supercells of 120 to 224 sites, with the screened hybrid HSE06, r²SCAN with 1/ε∞ of exact exchange (DD-r²SCAN), the middle-range hybrid HISS and plain r²SCAN. Each has its own band edges and its own curves, along the line between the two charges' minima. A small v is a vacancy. These missed their lab check: 20 in HSE06, mostly in GaN, were too large by 0.17 eV on average (53% of their mean), as an offset and not a factor, though changes within a host were good to 28%."], "members": [{"member": "(+1/0)", "note": "Its own record has further notes. HSE06's, DD-r²SCAN's and HISS's rest on an extended curve.", "HSE06": 1.15, "DD-r²SCAN": 1.24, "HISS": 1.42}, {"member": "(0/-1)", "note": "r²SCAN's rests on an extended curve.", "HSE06": 0.87, "DD-r²SCAN": 0.92, "HISS": 0.96, "r²SCAN": 0.76}, {"member": "(-1/-2)", "note": "Its own record has further notes. r²SCAN's rests on an extended curve.", "HSE06": 0.77, "DD-r²SCAN": 0.85, "HISS": 0.89, "r²SCAN": 0.65}], "agreement": {"margin": 0.03, "all methods": {"on_each_member's_sign": {"agree": 3, "disagree": 0}, "on_each_pair's_order": {"agree": 3, "disagree": 0}}, "DD-r²SCAN against HSE06": {"on_each_member's_sign": {"agree": 3, "disagree": 0}, "on_each_pair's_order": {"agree": 3, "disagree": 0}, "mean_difference": 0.0733, "mean_absolute_difference_as_percent_of_the_mean_size": 7.9, "mean_absolute_difference_in_changes_between_members_as_percent_of_their_mean_size": 10.5}, "HISS against HSE06": {"on_each_member's_sign": {"agree": 3, "disagree": 0}, "on_each_pair's_order": {"agree": 3, "disagree": 0}, "mean_difference": 0.16, "mean_absolute_difference_as_percent_of_the_mean_size": 17.2, "mean_absolute_difference_in_changes_between_members_as_percent_of_their_mean_size": 47.4}, "r²SCAN against HSE06": {"on_each_member's_sign": {"disagree": 0}, "on_each_pair's_order": {"disagree": 0}, "mean_difference": -0.115, "mean_absolute_difference_as_percent_of_the_mean_size": 14.0, "mean_absolute_difference_in_changes_between_members_as_percent_of_their_mean_size": 10.0}}}, {"quantity": "the classical barrier to capturing an electron, in eV, where the level is in the gap and the curves give one under 2.5", "methods_and_checks": ["DFT, in supercells of 120 to 224 sites, with the screened hybrid HSE06, r²SCAN with 1/ε∞ of exact exchange (DD-r²SCAN), the middle-range hybrid HISS and plain r²SCAN. Each has its own band edges and its own curves, along the line between the two charges' minima. A small v is a vacancy. These missed their lab check: half of 16 in HSE06 were 0.12 to 2.3 eV where the measured activation energy is under 0.09, so a high one doesn't show that the real capture is slow."], "members": [{"member": "(+1/0)", "note": "Its own record has further notes. HSE06's is over 2.5."}, {"member": "(0/-1)", "note": "HSE06's, DD-r²SCAN's and r²SCAN's rest on an extended curve.", "HSE06": 0.0, "DD-r²SCAN": 0.07, "HISS": 0.03, "r²SCAN": 0.02}, {"member": "(-1/-2)", "note": "Its own record has further notes.", "HSE06": 0.07, "DD-r²SCAN": 0.0, "HISS": 0.04}]}]}